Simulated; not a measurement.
{"formula": "LaNb3O9", "space_group": "P2_1/m", "property": "effective masses", "method": {"name": "r²SCAN without spin–orbit coupling or phonons, as the bare bands' conductivity masses, averaged over each edge's carriers at 300 K", "program": "The DFT code and BoltzTraP2 26.3.1", "known_error": "We have no test on bands as narrow as its holes', whose masses depend strongly on the functional, and whose real carriers often hop as small polarons, while in our tests the electrons' masses of 12 semiconductors were 8% off HSE06's."}, "notes": ["A carrier's mass is the harmonic mean over directions.", "The distance to the next band is the least at one k-point, among the states within 0.1 eV of the edge.", "Coordinates of k are in the reciprocal axes of the conventional cell.", "The remaining notes are on the crystal's structure and ground state.", "In a wide-gap oxide of Ti, V, Nb, Ta, Mo or W, the gap in r²SCAN is typically 0 to 15% below the measured edge of absorption, by our tests."], "structure": {"cell": {"a": 5.479, "b": 7.592, "c": 8.216, "beta": 91.99}, "sites": [["La", "2e", 0.033, 0.25, 0.4358], ["Nb", "2a", 0, 0, 0], ["Nb", "4f", 0.4774, 0.0079, 0.7014], ["O", "2e", 0.08, 0.25, 0.9868], ["O", "2e", 0.3599, 0.25, 0.6636], ["O", "2e", 0.4487, 0.25, 0.3105], ["O", "4f", 0.157, 0.5511, 0.7879], ["O", "4f", 0.2692, 0.5357, 0.4658], ["O", "4f", 0.3156, 0.5468, 0.1219]], "relaxed_in": "r²SCAN", "starting_structure": "a calculated one from the Alexandria database"}, "values": {"electron_mass_mₑ": 1.1, "electron_masses_by_direction_mₑ": {"along b": 0.59, "at 7° from c": 1.5, "at 7° from the normal to the bc plane": 4.1}, "electron_density_of_states_mass_mₑ": 1.7, "effective_density_of_conduction_states_at_300_K_per_cm3": 5.7e+19, "conduction_bottom_at": "zone-boundary point k = (0, 0, 0.5)", "distance_to_the_next_conduction_band_eV": 0.05, "hole_mass_mₑ": 6.1, "hole_masses_by_direction_mₑ": {"along b": 3.4, "at 9° from c": 9.0, "at 9° from the normal to the bc plane": 11}, "hole_density_of_states_mass_mₑ": 16, "effective_density_of_valence_states_at_300_K_per_cm3": 1.6e+21, "valence_top_at": "near k = (0.13, 0.17, −0.17)", "distance_to_the_next_valence_band_eV": 0.0}, "ground_state": {"method": "r²SCAN", "program": "dft", "energy_above_hull_meV_per_atom": 0, "magnetic_order": "none"}, "run_times": {"this_property": ["r²SCAN single point with band energies, 6 runs (26 atoms, 24 k-points): from 13 s (bands at 53 k-points) to 24 s (bands at 320 k-points) on 16 vCPUs (AMD EPYC), summing to 2.0 min.", "r²SCAN single point with band energies (26 atoms, 24 k-points, bands at 1 k-point): 10 s on 4 vCPUs (AMD EPYC).", "BoltzTraP2, band interpolation and Boltzmann transport (26 atoms, 10 bands, 667 irreducible k-points): 24 s on 4 vCPUs (AMD EPYC).", "Together these used 35 vCPU-minutes."]}}